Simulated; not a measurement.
{"material": "amorphous Hf₂Sc₂O₇ on 4H-SiC", "family": "amorphous insulators on GaN and silicon carbide", "design": {"channel": "4H-SiC", "host": "Sc", "guest": "Hf", "share": 0.5, "nitrogen": 0}, "what": "one periodic stack of amorphous Hf₂Sc₂O₇ and 4H-SiC(0001), with two interfaces", "formula": "Hf18Sc18C120H24O75Si120", "method": "Quenched from the melt with the learned potential PET-MAD, and partly relaxed in r²SCAN with the channel's inner planes held. The barriers use this stack's line-up, HSE06 edges for the channel, and dielectric-dependent PBE0 edges for the vibrating glass. The channel is two mirrored halves, whose backs are capped with hydrogen and face each other across a gap.", "check_against_measurements": {"summary": "Barriers for holes were compared with 18 photoemission values from three groups, mostly of simple oxides on GaN. A change of insulator within one group's values was 0.63 eV off, against 1.03 eV for predicting no change, but among the metal oxides alone it was hardly better than predicting no change. Barriers for electrons failed the same check (1.6 eV off, no better than no change), and oxynitrides, the interface's own dipole and the other properties are unchecked.", "properties": {"barrier for holes": {"bar": "missed, with an error in a change of 0.63 eV, where 0.5 was allowed and predicting no change gives 1.03", "least_change_taken_as_resolved": "0.65 eV"}}, "failed": {"barrier for electrons": "an error in a change of 1.63 eV, against a bar of 0.50 and 1.60 for predicting no change"}}, "known_limit": "Against 12 measured cases on GaN and SiC, ten of this method's conduction edges were within about 0.8 eV, as often high as low. MgO's was about 3 eV too low, and that of an oxide of Al and Ti 1.5 eV too high. So a change in the barrier for electrons between insulators was no better than predicting none.", "caveats": ["By our own rule, a cell is partly crystallised if its cations' strongest Bragg peak is over half a perfect crystal's. Glassy ones have 0.15 to 0.4 of it, and some lie between.", "The hybrid's gaps of these glasses can miss those of real films by about 2 eV either way. Silica's is 9.9 eV against a measured 8.9 (Afanas'ev and Stesmans, 2000), and MgO's barriers on GaN are 2.3 eV for holes and 0.1 for electrons, against a measured 1.2 and 2.8 (Supardan and colleagues, 2019)."], "against_photoemission": "This very pair wasn't compared. In the check's Al₂Hf₂O₇ on 4H-SiC, the insulator's conduction edge over the channel's valence edge is 0.24 eV below one group's measured value, and the barrier for holes is 1.01 eV above one group's measured value. In the check's HfO₂ on 4H-SiC, the insulator's conduction edge over the channel's valence edge is 0.23 eV above one group's measured value, and the barrier for holes is 0.57 eV above one group's measured value. This design may miss by another amount.", "quench_ps": 13.8, "partly_crystallised": false, "strongest_bragg_peak_of_the_cations": 0.234, "barriers_ev": {"electrons": 0.572, "holes": 2.37}, "r2scan_gap_at_one_k_point_ev": 2.734, "largest_force_left_ev_angstrom": 0.06, "structure_from_learned_potential": {"lattice_angstrom": [[9.228, 5.328, 0.0], [-9.228, 5.328, 0.0], [0.0, 0.0, 43.722]], "sites_fractional": [["Si", 0.0058, 0.5053, 0.6247], ["Si", 0.1722, 0.8356, 0.6259], ["Si", 0.0017, 0.9972, 0.6276], ["Si", 0.1693, 0.3336, 0.6274], ["Si", 0.3352, 0.6677, 0.6256], ["Si", 0.3325, 0.1671, 0.63], ["Si", 0.4996, 0.5051, 0.6283], ["Si", 0.6699, 0.8385, 0.6274], ["Si", 0.5057, 0.0034, 0.6264], ["Si", 0.6723, 0.3382, 0.6281], ["Si", 0.8344, 0.6681, 0.6272], ["Si", 0.8387, 0.1737, 0.6272], ["C", 0.1719, 0.6708, 0.6112], ["C", 0.3378, 0.0043, 0.6131], ["C", 0.1672, 0.1663, 0.6132], ["C", 0.3336, 0.5005, 0.6124], ["C", 0.5025, 0.8348, 0.6123], ["C", 0.5013, 0.3361, 0.6153], ["C", 0.6677, 0.6695, 0.6132], ["C", 0.837, 0.0037, 0.6134], ["C", 0.6704, 0.1706, 0.6127], ["C", 0.8358, 0.5032, 0.6121], ["C", 0.0027, 0.8328, 0.6126], ["C", 0.0048, 0.3362, 0.6122], ["Si", 0.1676, 0.6675, 0.5686], ["Si", 0.3341, 0.0013, 0.5696], ["Si", 0.1667, 0.1665, 0.5698], ["Si", 0.3332, 0.4997, 0.5693], ["Si", 0.5005, 0.8335, 0.5691], ["Si", 0.4999, 0.3337, 0.5705], ["Si", 0.6666, 0.6669, 0.5697], ["Si", 0.8341, 0.0008, 0.5697], ["Si", 0.6672, 0.1675, 0.5694], ["Si", 0.8332, 0.5005, 0.5692], ["Si", 0.0003, 0.8331, 0.5693], ["Si", 0.0008, 0.3333, 0.5692], ["C", 0.1667, 0.5, 0.5549], ["C", 0.3333, 0.8333, 0.5549], ["C", 0.1667, 1.0, 0.5549], ["C", 0.3333, 0.3333, 0.5549], ["C", 0.5, 0.6667, 0.5549], ["C", 0.5, 0.1667, 0.5549], ["C", 0.6667, 0.5, 0.5549], ["C", 0.8333, 0.8333, 0.5549], ["C", 0.6667, 1.0, 0.5549], ["C", 0.8333, 0.3333, 0.5549], ["C", 0.0, 0.6667, 0.5549], ["C", 0.0, 0.1667, 0.5549], ["Si", 0.1667, 0.5, 0.5116], ["Si", 0.3333, 0.8333, 0.5116], ["Si", 0.1667, 1.0, 0.5116], ["Si", 0.3333, 0.3333, 0.5116], ["Si", 0.5, 0.6667, 0.5116], ["Si", 0.5, 0.1667, 0.5116], ["Si", 0.6667, 0.5, 0.5116], ["Si", 0.8333, 0.8333, 0.5116], ["Si", 0.6667, 1.0, 0.5116], ["Si", 0.8333, 0.3333, 0.5116], ["Si", 0.0, 0.6667, 0.5116], ["Si", 0.0, 0.1667, 0.5116], ["C", 0.1667, 0.6667, 0.4972], ["C", 0.3333, 0.0, 0.4972], ["C", 0.1667, 0.1667, 0.4972], ["C", 0.3333, 0.5, 0.4972], ["C", 0.5, 0.8333, 0.4972], ["C", 0.5, 0.3333, 0.4972], ["C", 0.6667, 0.6667, 0.4972], ["C", 0.8333, 0.0, 0.4972], ["C", 0.6667, 0.1667, 0.4972], ["C", 0.8333, 0.5, 0.4972], ["C", 0.0, 0.8333, 0.4972], ["C", 0.0, 0.3333, 0.4972], ["Si", 0.1667, 0.6667, 0.454], ["Si", 0.3333, 0.0, 0.454], ["Si", 0.1667, 0.1667, 0.454], ["Si", 0.3333, 0.5, 0.454], ["Si", 0.5, 0.8333, 0.454], ["Si", 0.5, 0.3333, 0.454], ["Si", 0.6667, 0.6667, 0.454], ["Si", 0.8333, 0.0, 0.454], ["Si", 0.6667, 0.1667, 0.454], ["Si", 0.8333, 0.5, 0.454], ["Si", 0.0, 0.8333, 0.454], ["Si", 0.0, 0.3333, 0.454], ["C", 1.0, 0.5, 0.4397], ["C", 0.1667, 0.8333, 0.4397], ["C", 0.0, 0.0, 0.4397], ["C", 0.1667, 0.3333, 0.4397], ["C", 0.3333, 0.6667, 0.4397], ["C", 0.3333, 0.1667, 0.4397], ["C", 0.5, 0.5, 0.4397], ["C", 0.6667, 0.8333, 0.4397], ["C", 0.5, 1.0, 0.4397], ["C", 0.6667, 0.3333, 0.4397], ["C", 0.8333, 0.6667, 0.4397], ["C", 0.8333, 0.1667, 0.4397], ["Si", 1.0, 0.5, 0.3964], ["Si", 0.1667, 0.8333, 0.3964], ["Si", 0.0, 0.0, 0.3964], ["Si", 0.1667, 0.3333, 0.3964], ["Si", 0.3333, 0.6667, 0.3964], ["Si", 0.3333, 0.1667, 0.3964], ["Si", 0.5, 0.5, 0.3964], ["Si", 0.6667, 0.8333, 0.3964], ["Si", 0.5, 1.0, 0.3964], ["Si", 0.6667, 0.3333, 0.3964], ["Si", 0.8333, 0.6667, 0.3964], ["Si", 0.8333, 0.1667, 0.3964], ["C", 0.1667, 0.6667, 0.382], ["C", 0.3333, 0.0, 0.382], ["C", 0.1667, 0.1667, 0.382], ["C", 0.3333, 0.5, 0.382], ["C", 0.5, 0.8333, 0.382], ["C", 0.5, 0.3333, 0.382], ["C", 0.6667, 0.6667, 0.382], ["C", 0.8333, 0.0, 0.382], ["C", 0.6667, 0.1667, 0.382], ["C", 0.8333, 0.5, 0.382], ["C", 0.0, 0.8333, 0.382], ["C", 0.0, 0.3333, 0.382], ["H", 0.1667, 0.6667, 0.3575], ["H", 0.3333, 0.0, 0.3575], ["H", 0.1667, 0.1667, 0.3575], ["H", 0.3333, 0.5, 0.3575], ["H", 0.5, 0.8333, 0.3575], ["H", 0.5, 0.3333, 0.3575], ["H", 0.6667, 0.6667, 0.3575], ["H", 0.8333, 0.0, 0.3575], ["H", 0.6667, 0.1667, 0.3575], ["H", 0.8333, 0.5, 0.3575], ["H", 0.0, 0.8333, 0.3575], ["H", 0.0, 0.3333, 0.3575], ["Si", 0.9989, 0.5, 0.9988], ["Si", 0.1685, 0.8359, 0.9998], ["Si", 0.9967, 0.9996, 0.0008], ["Si", 0.1644, 0.3349, 0.0004], ["Si", 0.3285, 0.6637, 0.9997], ["Si", 0.3285, 0.1651, 0.9995], ["Si", 0.4981, 0.5023, 0.0003], ["Si", 0.6621, 0.8314, 0.0], ["Si", 0.498, 0.0044, 1.0], ["Si", 0.6628, 0.3327, 0.0015], ["Si", 0.8313, 0.6705, 0.9997], ["Si", 0.8303, 0.1672, 0.9989], ["C", 0.1645, 0.6666, 0.0139], ["C", 0.3322, 0.0026, 0.015], ["C", 0.1636, 0.1673, 0.0141], ["C", 0.331, 0.4998, 0.0146], ["C", 0.496, 0.8335, 0.0132], ["C", 0.4952, 0.3333, 0.0141], ["C", 0.6646, 0.6675, 0.015], ["C", 0.8295, 0.9992, 0.0137], ["C", 0.6656, 0.1674, 0.0149], ["C", 0.8324, 0.5023, 0.0134], ["C", 0.9995, 0.8343, 0.0139], ["C", 0.9976, 0.3333, 0.014], ["Si", 0.1663, 0.6665, 0.0573], ["Si", 0.3334, 0.0007, 0.0577], ["Si", 0.1663, 0.1668, 0.0575], ["Si", 0.3329, 0.5, 0.0577], ["Si", 0.4991, 0.8333, 0.0571], ["Si", 0.4988, 0.333, 0.0575], ["Si", 0.6664, 0.6668, 0.0578], ["Si", 0.8325, 0.9999, 0.0573], ["Si", 0.6666, 0.1667, 0.0577], ["Si", 0.8336, 0.5007, 0.0572], ["Si", 0.9999, 0.8334, 0.0574], ["Si", 0.9995, 0.3333, 0.0573], ["C", 0.1667, 0.5, 0.0719], ["C", 0.3333, 0.8333, 0.0719], ["C", 0.1667, 1.0, 0.0719], ["C", 0.3333, 0.3333, 0.0719], ["C", 0.5, 0.6667, 0.0719], ["C", 0.5, 0.1667, 0.0719], ["C", 0.6667, 0.5, 0.0719], ["C", 0.8333, 0.8333, 0.0719], ["C", 0.6667, 1.0, 0.0719], ["C", 0.8333, 0.3333, 0.0719], ["C", 0.0, 0.6667, 0.0719], ["C", 0.0, 0.1667, 0.0719], ["Si", 0.1667, 0.5, 0.1152], ["Si", 0.3333, 0.8333, 0.1152], ["Si", 0.1667, 1.0, 0.1152], ["Si", 0.3333, 0.3333, 0.1152], ["Si", 0.5, 0.6667, 0.1152], ["Si", 0.5, 0.1667, 0.1152], ["Si", 0.6667, 0.5, 0.1152], ["Si", 0.8333, 0.8333, 0.1152], ["Si", 0.6667, 1.0, 0.1152], ["Si", 0.8333, 0.3333, 0.1152], ["Si", 0.0, 0.6667, 0.1152], ["Si", 0.0, 0.1667, 0.1152], ["C", 0.1667, 0.6667, 0.1296], ["C", 0.3333, 0.0, 0.1296], ["C", 0.1667, 0.1667, 0.1296], ["C", 0.3333, 0.5, 0.1296], ["C", 0.5, 0.8333, 0.1296], ["C", 0.5, 0.3333, 0.1296], ["C", 0.6667, 0.6667, 0.1296], ["C", 0.8333, 0.0, 0.1296], ["C", 0.6667, 0.1667, 0.1296], ["C", 0.8333, 0.5, 0.1296], ["C", 0.0, 0.8333, 0.1296], ["C", 0.0, 0.3333, 0.1296], ["Si", 0.1667, 0.6667, 0.1728], ["Si", 0.3333, 0.0, 0.1728], ["Si", 0.1667, 0.1667, 0.1728], ["Si", 0.3333, 0.5, 0.1728], ["Si", 0.5, 0.8333, 0.1728], ["Si", 0.5, 0.3333, 0.1728], ["Si", 0.6667, 0.6667, 0.1728], ["Si", 0.8333, 0.0, 0.1728], ["Si", 0.6667, 0.1667, 0.1728], ["Si", 0.8333, 0.5, 0.1728], ["Si", 0.0, 0.8333, 0.1728], ["Si", 0.0, 0.3333, 0.1728], ["C", 1.0, 0.5, 0.187], ["C", 0.1667, 0.8333, 0.187], ["C", 0.0, 0.0, 0.187], ["C", 0.1667, 0.3333, 0.187], ["C", 0.3333, 0.6667, 0.187], ["C", 0.3333, 0.1667, 0.187], ["C", 0.5, 0.5, 0.187], ["C", 0.6667, 0.8333, 0.187], ["C", 0.5, 1.0, 0.187], ["C", 0.6667, 0.3333, 0.187], ["C", 0.8333, 0.6667, 0.187], ["C", 0.8333, 0.1667, 0.187], ["Si", 1.0, 0.5, 0.2304], ["Si", 0.1667, 0.8333, 0.2304], ["Si", 0.0, 0.0, 0.2304], ["Si", 0.1667, 0.3333, 0.2304], ["Si", 0.3333, 0.6667, 0.2304], ["Si", 0.3333, 0.1667, 0.2304], ["Si", 0.5, 0.5, 0.2304], ["Si", 0.6667, 0.8333, 0.2304], ["Si", 0.5, 1.0, 0.2304], ["Si", 0.6667, 0.3333, 0.2304], ["Si", 0.8333, 0.6667, 0.2304], ["Si", 0.8333, 0.1667, 0.2304], ["C", 0.1667, 0.6667, 0.2448], ["C", 0.3333, 0.0, 0.2448], ["C", 0.1667, 0.1667, 0.2448], ["C", 0.3333, 0.5, 0.2448], ["C", 0.5, 0.8333, 0.2448], ["C", 0.5, 0.3333, 0.2448], ["C", 0.6667, 0.6667, 0.2448], ["C", 0.8333, 0.0, 0.2448], ["C", 0.6667, 0.1667, 0.2448], ["C", 0.8333, 0.5, 0.2448], ["C", 0.0, 0.8333, 0.2448], ["C", 0.0, 0.3333, 0.2448], ["H", 0.1667, 0.6667, 0.2692], ["H", 0.3333, 0.0, 0.2692], ["H", 0.1667, 0.1667, 0.2692], ["H", 0.3333, 0.5, 0.2692], ["H", 0.5, 0.8333, 0.2692], ["H", 0.5, 0.3333, 0.2692], ["H", 0.6667, 0.6667, 0.2692], ["H", 0.8333, 0.0, 0.2692], ["H", 0.6667, 0.1667, 0.2692], ["H", 0.8333, 0.5, 0.2692], ["H", 0.0, 0.8333, 0.2692], ["H", 0.0, 0.3333, 0.2692], ["O", 0.0685, 0.0505, 0.849], ["Sc", 0.6951, 0.797, 0.8095], ["O", 0.8435, 0.1909, 0.6646], ["O", 0.8374, 0.7709, 0.8405], ["Sc", 0.3589, 0.5326, 0.8136], ["O", 0.5047, 0.6781, 0.7846], ["O", 0.3089, 0.1536, 0.9615], ["O", 0.841, 0.7748, 0.7809], ["O", 0.5675, 0.561, 0.9085], ["O", 0.1223, 0.3056, 0.9045], ["O", 0.6546, 0.3316, 0.9642], ["Sc", 0.1353, 0.6103, 0.7417], ["O", 0.0535, 0.13, 0.7775], ["O", 0.8592, 0.7397, 0.9005], ["Sc", 0.6912, 0.1985, 0.9343], ["Sc", 0.6823, 0.5025, 0.9378], ["O", 0.8305, 0.6746, 0.6649], ["O", 0.0879, 0.9714, 0.7241], ["O", 0.4904, 0.5266, 0.6658], ["Hf", 0.0505, 0.2801, 0.7486], ["O", 0.5078, 0.9796, 0.7224], ["O", 0.3163, 0.6262, 0.9051], ["O", 0.941, 0.5677, 0.7188], ["Hf", 0.1349, 0.4812, 0.9293], ["O", 0.2536, 0.3198, 0.7273], ["O", 0.3126, 0.1582, 0.667], ["Hf", 0.3529, 0.8398, 0.6908], ["Hf", 0.0396, 0.4781, 0.8089], ["O", 0.3703, 0.1353, 0.8269], ["O", 0.3914, 0.1718, 0.7482], ["Sc", 0.5149, 0.8262, 0.7548], ["O", 0.6559, 0.4398, 0.8539], ["Hf", 0.3245, 0.929, 0.8197], ["Sc", 0.8107, 0.5803, 0.7528], ["O", 0.4369, 0.8879, 0.8514], ["Hf", 0.3251, 0.9843, 0.9315], ["O", 0.1862, 0.8486, 0.9631], ["O", 0.3784, 0.3505, 0.796], ["O", 0.6847, 0.8625, 0.7251], ["Hf", 0.7607, 0.1454, 0.8083], ["O", 0.3241, 0.6437, 0.962], ["Sc", 0.5907, 0.1864, 0.7407], ["O", 0.0101, 0.4968, 0.9615], ["Sc", 0.2104, 0.6895, 0.8729], ["O", 0.5188, 0.0561, 0.9068], ["O", 0.9313, 0.3021, 0.8393], ["Sc", 0.0091, 0.7848, 0.6949], ["O", 0.5116, 0.9936, 0.6639], ["O", 0.7012, 0.9645, 0.7832], ["O", 0.506, 0.5154, 0.9627], ["Hf", 0.0005, 0.1855, 0.8667], ["O", 0.1928, 0.8066, 0.7213], ["O", 0.0039, 0.9812, 0.6651], ["O", 0.1832, 0.4858, 0.7749], ["Sc", 0.828, 0.8625, 0.9311], ["Hf", 0.8236, 0.3826, 0.8696], ["Hf", 0.1904, 0.16, 0.8119], ["O", 0.7345, 0.3878, 0.9095], ["O", 0.0031, 0.6145, 0.7789], ["Hf", 0.8657, 0.389, 0.6914], ["O", 0.4987, 0.0224, 0.9628], ["O", 0.967, 0.0286, 0.9043], ["O", 0.833, 0.735, 0.7224], ["Sc", 0.6684, 0.6911, 0.693], ["O", 0.1657, 0.3358, 0.962], ["O", 0.6443, 0.4697, 0.7848], ["Hf", 0.5654, 0.3118, 0.8165], ["O", 0.6125, 0.1869, 0.787], ["Sc", 0.7251, 0.0343, 0.6972], ["O", 0.8235, 0.1678, 0.9618], ["Hf", 0.139, 0.1615, 0.9335], ["O", 0.3465, 0.6849, 0.7219], ["O", 0.3327, 0.6676, 0.6641], ["O", 0.9248, 0.543, 0.836], ["Sc", 0.1461, 0.1407, 0.6923], ["Hf", 0.4913, 0.6728, 0.9315], ["O", 0.6589, 0.2037, 0.8431], ["O", 0.6427, 0.3954, 0.7308], ["O", 0.1832, 0.8318, 0.6638], ["Hf", 0.6843, 0.6285, 0.8687], ["O", 0.6973, 0.3499, 0.6652], ["Hf", 0.3146, 0.4999, 0.697], ["O", 0.7743, 0.2221, 0.7212], ["O", 0.1762, 0.3157, 0.836], ["O", 0.8077, 0.1876, 0.8923], ["O", 0.6541, 0.8194, 0.962], ["O", 0.0162, 0.5125, 0.6614], ["Sc", 0.2393, 0.9657, 0.7521], ["O", 0.1824, 0.335, 0.6655], ["O", 0.1985, 0.828, 0.9022], ["O", 0.9118, 0.2957, 0.7803], ["Sc", 0.8886, 0.9273, 0.7455], ["O", 0.2322, 0.0807, 0.9067], ["O", 0.6738, 0.8493, 0.6652], ["Sc", 0.0633, 0.9015, 0.8812], ["O", 0.5428, 0.6427, 0.8417], ["O", 0.7739, 0.0138, 0.843], ["Hf", 0.6221, 0.9942, 0.8763], ["O", 0.0329, 0.5046, 0.8924], ["O", 0.2266, 0.6052, 0.8312], ["Hf", 0.4649, 0.3898, 0.7506], ["O", 0.822, 0.6796, 0.9621], ["O", 0.1529, 0.9447, 0.7941], ["O", 0.0918, 0.4358, 0.7153], ["O", 0.637, 0.8442, 0.9034], ["O", 0.1424, 0.8178, 0.845], ["O", 0.9932, 0.0019, 0.9625], ["Sc", 0.9721, 0.7464, 0.8126], ["O", 0.3565, 0.875, 0.7781], ["O", 0.5, 0.5547, 0.7226], ["O", 0.9464, 0.1136, 0.7191]]}, "structure_after_r2scan": {"lattice_angstrom": [[9.228, 5.328, 0.0], [-9.228, 5.328, 0.0], [0.0, 0.0, 43.722]], "sites_fractional": [["Si", 0.0046, 0.5033, 0.6249], ["Si", 0.1716, 0.8342, 0.626], ["Si", 0.0008, 0.9968, 0.6271], ["Si", 0.1688, 0.3314, 0.6271], ["Si", 0.334, 0.665, 0.6253], ["Si", 0.3324, 0.1653, 0.6293], ["Si", 0.4993, 0.5031, 0.6278], ["Si", 0.6691, 0.8364, 0.6272], ["Si", 0.5034, 0.0008, 0.6263], ["Si", 0.6718, 0.336, 0.6279], ["Si", 0.8343, 0.6665, 0.6268], ["Si", 0.8373, 0.1708, 0.6268], ["C", 0.1706, 0.6688, 0.6113], ["C", 0.3367, 0.0024, 0.6129], ["C", 0.1672, 0.1651, 0.6129], ["C", 0.3332, 0.4987, 0.6122], ["C", 0.5015, 0.8327, 0.6123], ["C", 0.5014, 0.3347, 0.6151], ["C", 0.6677, 0.6682, 0.6131], ["C", 0.8357, 0.002, 0.6131], ["C", 0.669, 0.1682, 0.6127], ["C", 0.8353, 0.5016, 0.612], ["C", 0.0025, 0.8319, 0.6126], ["C", 0.0039, 0.3346, 0.6123], ["Si", 0.1674, 0.6672, 0.5686], ["Si", 0.3339, 0.0008, 0.5695], ["Si", 0.1667, 0.1663, 0.5697], ["Si", 0.3331, 0.4994, 0.5691], ["Si", 0.5003, 0.833, 0.5692], ["Si", 0.5001, 0.3334, 0.5704], ["Si", 0.6666, 0.6667, 0.5696], ["Si", 0.8337, 0.0004, 0.5696], ["Si", 0.6669, 0.167, 0.5695], ["Si", 0.8332, 0.5002, 0.5692], ["Si", 0.0005, 0.8329, 0.5693], ["Si", 0.0007, 0.333, 0.5692], ["C", 0.1667, 0.5, 0.5549], ["C", 0.3333, 0.8333, 0.5549], ["C", 0.1667, 1.0, 0.5549], ["C", 0.3333, 0.3333, 0.5549], ["C", 0.5, 0.6667, 0.5549], ["C", 0.5, 0.1667, 0.5549], ["C", 0.6667, 0.5, 0.5549], ["C", 0.8333, 0.8333, 0.5549], ["C", 0.6667, 1.0, 0.5549], ["C", 0.8333, 0.3333, 0.5549], ["C", 0.0, 0.6667, 0.5549], ["C", 0.0, 0.1667, 0.5549], ["Si", 0.1667, 0.5, 0.5116], ["Si", 0.3333, 0.8333, 0.5116], ["Si", 0.1667, 1.0, 0.5116], ["Si", 0.3333, 0.3333, 0.5116], ["Si", 0.5, 0.6667, 0.5116], ["Si", 0.5, 0.1667, 0.5116], ["Si", 0.6667, 0.5, 0.5116], ["Si", 0.8333, 0.8333, 0.5116], ["Si", 0.6667, 1.0, 0.5116], ["Si", 0.8333, 0.3333, 0.5116], ["Si", 0.0, 0.6667, 0.5116], ["Si", 0.0, 0.1667, 0.5116], ["C", 0.1667, 0.6667, 0.4972], ["C", 0.3333, 0.0, 0.4972], ["C", 0.1667, 0.1667, 0.4972], ["C", 0.3333, 0.5, 0.4972], ["C", 0.5, 0.8333, 0.4972], ["C", 0.5, 0.3333, 0.4972], ["C", 0.6667, 0.6667, 0.4972], ["C", 0.8333, 0.0, 0.4972], ["C", 0.6667, 0.1667, 0.4972], ["C", 0.8333, 0.5, 0.4972], ["C", 0.0, 0.8333, 0.4972], ["C", 0.0, 0.3333, 0.4972], ["Si", 0.1667, 0.6667, 0.454], ["Si", 0.3333, 0.0, 0.454], ["Si", 0.1667, 0.1667, 0.454], ["Si", 0.3333, 0.5, 0.454], ["Si", 0.5, 0.8333, 0.454], ["Si", 0.5, 0.3333, 0.454], ["Si", 0.6667, 0.6667, 0.454], ["Si", 0.8333, 0.0, 0.454], ["Si", 0.6667, 0.1667, 0.454], ["Si", 0.8333, 0.5, 0.454], ["Si", 0.0, 0.8333, 0.454], ["Si", 0.0, 0.3333, 0.454], ["C", 1.0, 0.5, 0.4397], ["C", 0.1667, 0.8333, 0.4397], ["C", 0.0, 0.0, 0.4397], ["C", 0.1667, 0.3333, 0.4397], ["C", 0.3333, 0.6667, 0.4397], ["C", 0.3333, 0.1667, 0.4397], ["C", 0.5, 0.5, 0.4397], ["C", 0.6667, 0.8333, 0.4397], ["C", 0.5, 1.0, 0.4397], ["C", 0.6667, 0.3333, 0.4397], ["C", 0.8333, 0.6667, 0.4397], ["C", 0.8333, 0.1667, 0.4397], ["Si", 1.0, 0.5, 0.3964], ["Si", 0.1667, 0.8333, 0.3964], ["Si", 0.0, 0.0, 0.3964], ["Si", 0.1667, 0.3333, 0.3964], ["Si", 0.3333, 0.6667, 0.3964], ["Si", 0.3333, 0.1667, 0.3964], ["Si", 0.5, 0.5, 0.3964], ["Si", 0.6667, 0.8333, 0.3964], ["Si", 0.5, 1.0, 0.3964], ["Si", 0.6667, 0.3333, 0.3964], ["Si", 0.8333, 0.6667, 0.3964], ["Si", 0.8333, 0.1667, 0.3964], ["C", 0.1667, 0.6667, 0.382], ["C", 0.3333, 0.0, 0.382], ["C", 0.1667, 0.1667, 0.382], ["C", 0.3333, 0.5, 0.382], ["C", 0.5, 0.8333, 0.382], ["C", 0.5, 0.3333, 0.382], ["C", 0.6667, 0.6667, 0.382], ["C", 0.8333, 0.0, 0.382], ["C", 0.6667, 0.1667, 0.382], ["C", 0.8333, 0.5, 0.382], ["C", 0.0, 0.8333, 0.382], ["C", 0.0, 0.3333, 0.382], ["H", 0.1667, 0.6667, 0.3575], ["H", 0.3333, 0.0, 0.3575], ["H", 0.1667, 0.1667, 0.3575], ["H", 0.3333, 0.5, 0.3575], ["H", 0.5, 0.8333, 0.3575], ["H", 0.5, 0.3333, 0.3575], ["H", 0.6667, 0.6667, 0.3575], ["H", 0.8333, 0.0, 0.3575], ["H", 0.6667, 0.1667, 0.3575], ["H", 0.8333, 0.5, 0.3575], ["H", 0.0, 0.8333, 0.3575], ["H", 0.0, 0.3333, 0.3575], ["Si", 0.9991, 0.4982, 0.9987], ["Si", 0.1681, 0.8337, 0.9998], ["Si", 0.996, 0.9973, 0.0008], ["Si", 0.1642, 0.3324, 0.0003], ["Si", 0.3286, 0.6619, 0.9997], ["Si", 0.3285, 0.1631, 0.9993], ["Si", 0.4983, 0.5001, 0.0004], ["Si", 0.6621, 0.8296, 0.0001], ["Si", 0.498, 0.0025, 0.0001], ["Si", 0.6628, 0.3306, 0.0015], ["Si", 0.8312, 0.6684, 0.9998], ["Si", 0.8304, 0.1656, 0.9991], ["C", 0.1644, 0.665, 0.0138], ["C", 0.332, 0.0006, 0.0149], ["C", 0.1634, 0.1652, 0.0139], ["C", 0.331, 0.4978, 0.0145], ["C", 0.4961, 0.832, 0.0131], ["C", 0.4954, 0.3313, 0.014], ["C", 0.6648, 0.6659, 0.015], ["C", 0.8294, 0.9977, 0.0137], ["C", 0.6656, 0.1659, 0.0149], ["C", 0.8325, 0.5004, 0.0133], ["C", 0.9995, 0.8325, 0.0139], ["C", 0.9979, 0.3318, 0.0139], ["Si", 0.1663, 0.6662, 0.0572], ["Si", 0.3333, 0.0004, 0.0576], ["Si", 0.1662, 0.1664, 0.0575], ["Si", 0.3328, 0.4995, 0.0576], ["Si", 0.499, 0.833, 0.0571], ["Si", 0.4986, 0.3326, 0.0574], ["Si", 0.6664, 0.6665, 0.0577], ["Si", 0.8324, 0.9995, 0.0573], ["Si", 0.6666, 0.1664, 0.0577], ["Si", 0.8337, 0.5004, 0.0571], ["Si", 0.9999, 0.833, 0.0574], ["Si", 0.9995, 0.3331, 0.0572], ["C", 0.1667, 0.5, 0.0719], ["C", 0.3333, 0.8333, 0.0719], ["C", 0.1667, 1.0, 0.0719], ["C", 0.3333, 0.3333, 0.0719], ["C", 0.5, 0.6667, 0.0719], ["C", 0.5, 0.1667, 0.0719], ["C", 0.6667, 0.5, 0.0719], ["C", 0.8333, 0.8333, 0.0719], ["C", 0.6667, 1.0, 0.0719], ["C", 0.8333, 0.3333, 0.0719], ["C", 0.0, 0.6667, 0.0719], ["C", 0.0, 0.1667, 0.0719], ["Si", 0.1667, 0.5, 0.1152], ["Si", 0.3333, 0.8333, 0.1152], ["Si", 0.1667, 1.0, 0.1152], ["Si", 0.3333, 0.3333, 0.1152], ["Si", 0.5, 0.6667, 0.1152], ["Si", 0.5, 0.1667, 0.1152], ["Si", 0.6667, 0.5, 0.1152], ["Si", 0.8333, 0.8333, 0.1152], ["Si", 0.6667, 1.0, 0.1152], ["Si", 0.8333, 0.3333, 0.1152], ["Si", 0.0, 0.6667, 0.1152], ["Si", 0.0, 0.1667, 0.1152], ["C", 0.1667, 0.6667, 0.1296], ["C", 0.3333, 0.0, 0.1296], ["C", 0.1667, 0.1667, 0.1296], ["C", 0.3333, 0.5, 0.1296], ["C", 0.5, 0.8333, 0.1296], ["C", 0.5, 0.3333, 0.1296], ["C", 0.6667, 0.6667, 0.1296], ["C", 0.8333, 0.0, 0.1296], ["C", 0.6667, 0.1667, 0.1296], ["C", 0.8333, 0.5, 0.1296], ["C", 0.0, 0.8333, 0.1296], ["C", 0.0, 0.3333, 0.1296], ["Si", 0.1667, 0.6667, 0.1728], ["Si", 0.3333, 0.0, 0.1728], ["Si", 0.1667, 0.1667, 0.1728], ["Si", 0.3333, 0.5, 0.1728], ["Si", 0.5, 0.8333, 0.1728], ["Si", 0.5, 0.3333, 0.1728], ["Si", 0.6667, 0.6667, 0.1728], ["Si", 0.8333, 0.0, 0.1728], ["Si", 0.6667, 0.1667, 0.1728], ["Si", 0.8333, 0.5, 0.1728], ["Si", 0.0, 0.8333, 0.1728], ["Si", 0.0, 0.3333, 0.1728], ["C", 1.0, 0.5, 0.187], ["C", 0.1667, 0.8333, 0.187], ["C", 0.0, 0.0, 0.187], ["C", 0.1667, 0.3333, 0.187], ["C", 0.3333, 0.6667, 0.187], ["C", 0.3333, 0.1667, 0.187], ["C", 0.5, 0.5, 0.187], ["C", 0.6667, 0.8333, 0.187], ["C", 0.5, 1.0, 0.187], ["C", 0.6667, 0.3333, 0.187], ["C", 0.8333, 0.6667, 0.187], ["C", 0.8333, 0.1667, 0.187], ["Si", 1.0, 0.5, 0.2304], ["Si", 0.1667, 0.8333, 0.2304], ["Si", 0.0, 0.0, 0.2304], ["Si", 0.1667, 0.3333, 0.2304], ["Si", 0.3333, 0.6667, 0.2304], ["Si", 0.3333, 0.1667, 0.2304], ["Si", 0.5, 0.5, 0.2304], ["Si", 0.6667, 0.8333, 0.2304], ["Si", 0.5, 1.0, 0.2304], ["Si", 0.6667, 0.3333, 0.2304], ["Si", 0.8333, 0.6667, 0.2304], ["Si", 0.8333, 0.1667, 0.2304], ["C", 0.1667, 0.6667, 0.2448], ["C", 0.3333, 0.0, 0.2448], ["C", 0.1667, 0.1667, 0.2448], ["C", 0.3333, 0.5, 0.2448], ["C", 0.5, 0.8333, 0.2448], ["C", 0.5, 0.3333, 0.2448], ["C", 0.6667, 0.6667, 0.2448], ["C", 0.8333, 0.0, 0.2448], ["C", 0.6667, 0.1667, 0.2448], ["C", 0.8333, 0.5, 0.2448], ["C", 0.0, 0.8333, 0.2448], ["C", 0.0, 0.3333, 0.2448], ["H", 0.1667, 0.6667, 0.2692], ["H", 0.3333, 0.0, 0.2692], ["H", 0.1667, 0.1667, 0.2692], ["H", 0.3333, 0.5, 0.2692], ["H", 0.5, 0.8333, 0.2692], ["H", 0.5, 0.3333, 0.2692], ["H", 0.6667, 0.6667, 0.2692], ["H", 0.8333, 0.0, 0.2692], ["H", 0.6667, 0.1667, 0.2692], ["H", 0.8333, 0.5, 0.2692], ["H", 0.0, 0.8333, 0.2692], ["H", 0.0, 0.3333, 0.2692], ["O", 0.0663, 0.0341, 0.849], ["Sc", 0.6922, 0.7777, 0.8092], ["O", 0.8423, 0.185, 0.6645], ["O", 0.8324, 0.7517, 0.8399], ["Sc", 0.3568, 0.516, 0.814], ["O", 0.5028, 0.659, 0.7842], ["O", 0.3088, 0.15, 0.9613], ["O", 0.8401, 0.7586, 0.7805], ["O", 0.5695, 0.5535, 0.9088], ["O", 0.12, 0.2944, 0.9042], ["O", 0.6559, 0.3279, 0.964], ["Sc", 0.1353, 0.5963, 0.7419], ["O", 0.0564, 0.1141, 0.7767], ["O", 0.8574, 0.7282, 0.9002], ["Sc", 0.689, 0.1904, 0.9347], ["Sc", 0.6865, 0.4975, 0.9378], ["O", 0.831, 0.6711, 0.6646], ["O", 0.0878, 0.9574, 0.7232], ["O", 0.4909, 0.5235, 0.6653], ["Hf", 0.0522, 0.267, 0.7486], ["O", 0.5088, 0.9654, 0.7225], ["O", 0.3153, 0.6112, 0.9052], ["O", 0.9397, 0.5552, 0.719], ["Hf", 0.1325, 0.4711, 0.9296], ["O", 0.2536, 0.3079, 0.7267], ["O", 0.3144, 0.1553, 0.6664], ["Hf", 0.3528, 0.8306, 0.6904], ["Hf", 0.0378, 0.4605, 0.8091], ["O", 0.368, 0.118, 0.8267], ["O", 0.3896, 0.1575, 0.7481], ["Sc", 0.5132, 0.8102, 0.7547], ["O", 0.6511, 0.4242, 0.8538], ["Hf", 0.3213, 0.9116, 0.8197], ["Sc", 0.809, 0.5666, 0.7528], ["O", 0.4349, 0.873, 0.8514], ["Hf", 0.3247, 0.9777, 0.9318], ["O", 0.1843, 0.8447, 0.963], ["O", 0.3769, 0.3344, 0.7961], ["O", 0.6864, 0.8502, 0.7252], ["Hf", 0.7589, 0.129, 0.8087], ["O", 0.3244, 0.6415, 0.9619], ["Sc", 0.5894, 0.1719, 0.7406], ["O", 0.0094, 0.4929, 0.9613], ["Sc", 0.2142, 0.6775, 0.8733], ["O", 0.5174, 0.0467, 0.9065], ["O", 0.9297, 0.2867, 0.8395], ["Sc", 0.0077, 0.765, 0.6953], ["O", 0.5046, 0.9879, 0.6638], ["O", 0.6983, 0.947, 0.7838], ["O", 0.5067, 0.5109, 0.9628], ["Hf", 0.998, 0.1697, 0.8671], ["O", 0.1919, 0.7917, 0.7214], ["O", 0.0006, 0.9839, 0.6644], ["O", 0.1825, 0.4703, 0.7749], ["Sc", 0.8266, 0.8526, 0.9315], ["Hf", 0.8218, 0.3682, 0.8699], ["Hf", 0.1889, 0.1432, 0.8122], ["O", 0.7338, 0.3792, 0.9092], ["O", 0.0018, 0.5977, 0.7788], ["Hf", 0.8629, 0.3761, 0.6907], ["O", 0.499, 0.0193, 0.9628], ["O", 0.966, 0.0168, 0.9043], ["O", 0.8329, 0.7223, 0.7222], ["Sc", 0.6688, 0.6831, 0.6927], ["O", 0.1643, 0.3297, 0.9619], ["O", 0.6418, 0.4541, 0.7849], ["Hf", 0.5627, 0.2956, 0.8166], ["O", 0.6134, 0.1735, 0.7869], ["Sc", 0.7321, 0.0249, 0.6976], ["O", 0.8239, 0.1652, 0.9619], ["Hf", 0.1381, 0.1534, 0.9338], ["O", 0.3469, 0.6723, 0.7218], ["O", 0.3307, 0.6607, 0.6639], ["O", 0.9178, 0.5234, 0.835], ["Sc", 0.1482, 0.1307, 0.6917], ["Hf", 0.4908, 0.6636, 0.9323], ["O", 0.6568, 0.188, 0.8432], ["O", 0.6415, 0.3813, 0.731], ["O", 0.1829, 0.8283, 0.664], ["Hf", 0.6806, 0.6128, 0.8687], ["O", 0.6969, 0.3449, 0.665], ["Hf", 0.3163, 0.4901, 0.6966], ["O", 0.773, 0.2101, 0.7212], ["O", 0.1726, 0.2991, 0.8355], ["O", 0.8052, 0.1757, 0.8927], ["O", 0.6542, 0.8156, 0.962], ["O", 0.0125, 0.5099, 0.6618], ["Sc", 0.237, 0.9513, 0.7521], ["O", 0.1826, 0.3299, 0.6652], ["O", 0.2024, 0.8192, 0.902], ["O", 0.9113, 0.2767, 0.7805], ["Sc", 0.8903, 0.9138, 0.7455], ["O", 0.2288, 0.0696, 0.9067], ["O", 0.6725, 0.844, 0.6652], ["Sc", 0.063, 0.8882, 0.8818], ["O", 0.5396, 0.6282, 0.8418], ["O", 0.7732, 0.0006, 0.8438], ["Hf", 0.6198, 0.9829, 0.8768], ["O", 0.0321, 0.4933, 0.892], ["O", 0.224, 0.5896, 0.8312], ["Hf", 0.4642, 0.3763, 0.7506], ["O", 0.8223, 0.6759, 0.9621], ["O", 0.1502, 0.9272, 0.7941], ["O", 0.0898, 0.4221, 0.7153], ["O", 0.6347, 0.8341, 0.9036], ["O", 0.1395, 0.7996, 0.845], ["O", 0.9909, 0.9966, 0.9625], ["Sc", 0.9692, 0.7277, 0.8128], ["O", 0.3546, 0.8581, 0.778], ["O", 0.5017, 0.5412, 0.7223], ["O", 0.9442, 0.1002, 0.7193]]}, "definitions": "The barrier for holes is the channel's valence edge less the insulator's, and that for electrons is the insulator's conduction edge less the channel's. By our own rule, the glass's valence edge passes over one filled level for every 20 anions, which in oxides usually puts it 0.2 to 0.7 eV under the highest, and with nitrogen can put it further. Its conduction edge passes over up to as many empty levels that are spread over fewer than ten atoms.", "run_times": ["r²SCAN and HSE06 on the channel's crystal (8 atoms): 8 s on 16 vCPUs (Intel Xeon).", "melt, quench and vibrations of the glass with PET-MAD, 6 runs (99 atoms): 1,914 to 2,050 s each on 4 vCPUs (AMD EPYC).", "r²SCAN relaxation of the glass in the DFT code, 6 runs (99 atoms): 105 to 473 s each on 16 vCPUs (AMD EPYC, Intel Xeon).", "levels of the glass in the DFT code, once with HSE06 and twice with dielectric-dependent PBE0, 6 runs (99 atoms): 345 to 867 s each on 16 vCPUs (AMD EPYC, Intel Xeon).", "melt and quench of the insulator on the channel with PET-MAD, 10 runs (279 atoms): 714 to 1,307 s each on 16 vCPUs (AMD EPYC, Intel Xeon).", "r²SCAN relaxation of the stack in the DFT code, 10 runs (375 atoms): 202 to 486 s each on 16 vCPUs (AMD EPYC)."]}